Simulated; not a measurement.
{"material": "amorphous Al₀.₅Si₀.₅N₁.₁₇ on 4H-SiC", "family": "amorphous insulators on GaN and silicon carbide", "design": {"channel": "4H-SiC", "host": "Al", "guest": "Si", "share": 0.5, "nitrogen": 1}, "what": "one periodic stack of amorphous Al₀.₅Si₀.₅N₁.₁₇ and 4H-SiC(0001), with two interfaces", "formula": "Al30C120H24N78Si150", "method": "Quenched from the melt with the learned potential PET-MAD, and partly relaxed in r²SCAN with the channel's inner planes held. The barriers use this stack's line-up, HSE06 edges for the channel, and dielectric-dependent PBE0 edges for the vibrating glass. The channel is two mirrored halves, whose backs are capped with hydrogen and face each other across a gap.", "check_against_measurements": {"summary": "Barriers for holes were compared with 18 photoemission values from three groups, mostly of simple oxides on GaN. A change of insulator within one group's values was 0.63 eV off, against 1.03 eV for predicting no change, but among the metal oxides alone it was hardly better than predicting no change. Barriers for electrons failed the same check (1.6 eV off, no better than no change), and oxynitrides, the interface's own dipole and the other properties are unchecked.", "properties": {"barrier for holes": {"bar": "missed, with an error in a change of 0.63 eV, where 0.5 was allowed and predicting no change gives 1.03", "least_change_taken_as_resolved": "0.65 eV"}}, "failed": {"barrier for electrons": "an error in a change of 1.63 eV, against a bar of 0.50 and 1.60 for predicting no change"}}, "known_limit": "Against 12 measured cases on GaN and SiC, ten of this method's conduction edges were within about 0.8 eV, as often high as low. MgO's was about 3 eV too low, and that of an oxide of Al and Ti 1.5 eV too high. So a change in the barrier for electrons between insulators was no better than predicting none.", "caveats": ["By our own rule, a cell is partly crystallised if its cations' strongest Bragg peak is over half a perfect crystal's. Glassy ones have 0.15 to 0.4 of it, and some lie between.", "The hybrid's gaps of these glasses can miss those of real films by about 2 eV either way. Silica's is 9.9 eV against a measured 8.9 (Afanas'ev and Stesmans, 2000), and MgO's barriers on GaN are 2.3 eV for holes and 0.1 for electrons, against a measured 1.2 and 2.8 (Supardan and colleagues, 2019)."], "quench_ps": 13.8, "partly_crystallised": false, "strongest_bragg_peak_of_the_cations": 0.469, "barriers_ev": {"electrons": 1.471, "holes": -0.345}, "r2scan_gap_at_one_k_point_ev": 1.253, "largest_force_left_ev_angstrom": 0.109, "structure_from_learned_potential": {"lattice_angstrom": [[9.228, 5.328, 0.0], [-9.228, 5.328, 0.0], [0.0, 0.0, 45.113]], "sites_fractional": [["Si", 0.0047, 0.5094, 0.6067], ["Si", 0.171, 0.8414, 0.6061], ["Si", 0.0018, 0.0047, 0.6049], ["Si", 0.1662, 0.3393, 0.6066], ["Si", 0.3348, 0.6746, 0.6075], ["Si", 0.3344, 0.1724, 0.6065], ["Si", 0.4943, 0.499, 0.6128], ["Si", 0.6696, 0.8451, 0.6075], ["Si", 0.5031, 0.0106, 0.6072], ["Si", 0.6746, 0.3449, 0.6083], ["Si", 0.8398, 0.6743, 0.6076], ["Si", 0.8378, 0.1767, 0.6062], ["C", 0.1686, 0.6734, 0.5932], ["C", 0.3359, 0.0061, 0.5931], ["C", 0.1684, 0.173, 0.5927], ["C", 0.3353, 0.5061, 0.5945], ["C", 0.5012, 0.8405, 0.5935], ["C", 0.5037, 0.3398, 0.5948], ["C", 0.6662, 0.6702, 0.5972], ["C", 0.8367, 0.0086, 0.5923], ["C", 0.6698, 0.1747, 0.5938], ["C", 0.8378, 0.5082, 0.5931], ["C", 0.004, 0.8388, 0.5925], ["C", 0.0021, 0.3422, 0.593], ["Si", 0.1667, 0.6675, 0.5512], ["Si", 0.3337, 0.0009, 0.5512], ["Si", 0.1672, 0.168, 0.5512], ["Si", 0.3345, 0.5011, 0.5523], ["Si", 0.5002, 0.8344, 0.5517], ["Si", 0.5009, 0.3352, 0.5524], ["Si", 0.6655, 0.6661, 0.5531], ["Si", 0.8336, 0.0014, 0.551], ["Si", 0.6669, 0.1678, 0.5516], ["Si", 0.8339, 0.5013, 0.5514], ["Si", 0.0005, 0.8337, 0.551], ["Si", 0.0004, 0.3349, 0.5512], ["C", 0.1667, 0.5, 0.5378], ["C", 0.3333, 0.8333, 0.5378], ["C", 0.1667, 1.0, 0.5378], ["C", 0.3333, 0.3333, 0.5378], ["C", 0.5, 0.6667, 0.5378], ["C", 0.5, 0.1667, 0.5378], ["C", 0.6667, 0.5, 0.5378], ["C", 0.8333, 0.8333, 0.5378], ["C", 0.6667, 1.0, 0.5378], ["C", 0.8333, 0.3333, 0.5378], ["C", 0.0, 0.6667, 0.5378], ["C", 0.0, 0.1667, 0.5378], ["Si", 0.1667, 0.5, 0.4958], ["Si", 0.3333, 0.8333, 0.4958], ["Si", 0.1667, 1.0, 0.4958], ["Si", 0.3333, 0.3333, 0.4958], ["Si", 0.5, 0.6667, 0.4958], ["Si", 0.5, 0.1667, 0.4958], ["Si", 0.6667, 0.5, 0.4958], ["Si", 0.8333, 0.8333, 0.4958], ["Si", 0.6667, 1.0, 0.4958], ["Si", 0.8333, 0.3333, 0.4958], ["Si", 0.0, 0.6667, 0.4958], ["Si", 0.0, 0.1667, 0.4958], ["C", 0.1667, 0.6667, 0.4819], ["C", 0.3333, 0.0, 0.4819], ["C", 0.1667, 0.1667, 0.4819], ["C", 0.3333, 0.5, 0.4819], ["C", 0.5, 0.8333, 0.4819], ["C", 0.5, 0.3333, 0.4819], ["C", 0.6667, 0.6667, 0.4819], ["C", 0.8333, 0.0, 0.4819], ["C", 0.6667, 0.1667, 0.4819], ["C", 0.8333, 0.5, 0.4819], ["C", 0.0, 0.8333, 0.4819], ["C", 0.0, 0.3333, 0.4819], ["Si", 0.1667, 0.6667, 0.44], ["Si", 0.3333, 0.0, 0.44], ["Si", 0.1667, 0.1667, 0.44], ["Si", 0.3333, 0.5, 0.44], ["Si", 0.5, 0.8333, 0.44], ["Si", 0.5, 0.3333, 0.44], ["Si", 0.6667, 0.6667, 0.44], ["Si", 0.8333, 0.0, 0.44], ["Si", 0.6667, 0.1667, 0.44], ["Si", 0.8333, 0.5, 0.44], ["Si", 0.0, 0.8333, 0.44], ["Si", 0.0, 0.3333, 0.44], ["C", 1.0, 0.5, 0.4262], ["C", 0.1667, 0.8333, 0.4262], ["C", 0.0, 0.0, 0.4262], ["C", 0.1667, 0.3333, 0.4262], ["C", 0.3333, 0.6667, 0.4262], ["C", 0.3333, 0.1667, 0.4262], ["C", 0.5, 0.5, 0.4262], ["C", 0.6667, 0.8333, 0.4262], ["C", 0.5, 1.0, 0.4262], ["C", 0.6667, 0.3333, 0.4262], ["C", 0.8333, 0.6667, 0.4262], ["C", 0.8333, 0.1667, 0.4262], ["Si", 1.0, 0.5, 0.3842], ["Si", 0.1667, 0.8333, 0.3842], ["Si", 0.0, 0.0, 0.3842], ["Si", 0.1667, 0.3333, 0.3842], ["Si", 0.3333, 0.6667, 0.3842], ["Si", 0.3333, 0.1667, 0.3842], ["Si", 0.5, 0.5, 0.3842], ["Si", 0.6667, 0.8333, 0.3842], ["Si", 0.5, 1.0, 0.3842], ["Si", 0.6667, 0.3333, 0.3842], ["Si", 0.8333, 0.6667, 0.3842], ["Si", 0.8333, 0.1667, 0.3842], ["C", 0.1667, 0.6667, 0.3702], ["C", 0.3333, 0.0, 0.3702], ["C", 0.1667, 0.1667, 0.3702], ["C", 0.3333, 0.5, 0.3702], ["C", 0.5, 0.8333, 0.3702], ["C", 0.5, 0.3333, 0.3702], ["C", 0.6667, 0.6667, 0.3702], ["C", 0.8333, 0.0, 0.3702], ["C", 0.6667, 0.1667, 0.3702], ["C", 0.8333, 0.5, 0.3702], ["C", 0.0, 0.8333, 0.3702], ["C", 0.0, 0.3333, 0.3702], ["H", 0.1667, 0.6667, 0.3465], ["H", 0.3333, 0.0, 0.3465], ["H", 0.1667, 0.1667, 0.3465], ["H", 0.3333, 0.5, 0.3465], ["H", 0.5, 0.8333, 0.3465], ["H", 0.5, 0.3333, 0.3465], ["H", 0.6667, 0.6667, 0.3465], ["H", 0.8333, 0.0, 0.3465], ["H", 0.6667, 0.1667, 0.3465], ["H", 0.8333, 0.5, 0.3465], ["H", 0.0, 0.8333, 0.3465], ["H", 0.0, 0.3333, 0.3465], ["Si", 0.0028, 0.5026, 0.001], ["Si", 0.1632, 0.8313, 0.9994], ["Si", 0.9974, 0.0002, 0.9996], ["Si", 0.1701, 0.3356, 0.9997], ["Si", 0.3309, 0.6643, 0.0017], ["Si", 0.3394, 0.1641, 0.9986], ["Si", 0.4997, 0.4976, 0.9984], ["Si", 0.6622, 0.8318, 0.9996], ["Si", 0.4972, 0.9924, 0.9997], ["Si", 0.6664, 0.3288, 0.9994], ["Si", 0.8313, 0.6669, 0.0001], ["Si", 0.8331, 0.1695, 0.9989], ["C", 0.1655, 0.6674, 0.0147], ["C", 0.3319, 0.9967, 0.0134], ["C", 0.1699, 0.1666, 0.0122], ["C", 0.3344, 0.4985, 0.0142], ["C", 0.4976, 0.8301, 0.0148], ["C", 0.5016, 0.3312, 0.0134], ["C", 0.665, 0.6654, 0.0136], ["C", 0.8318, 0.0014, 0.0132], ["C", 0.6648, 0.1633, 0.0134], ["C", 0.8328, 0.4986, 0.0132], ["C", 0.9979, 0.8337, 0.0141], ["C", 0.0022, 0.3347, 0.0138], ["Si", 0.1663, 0.667, 0.0562], ["Si", 0.333, 0.9996, 0.0555], ["Si", 0.1676, 0.1668, 0.0552], ["Si", 0.3337, 0.4995, 0.0559], ["Si", 0.4998, 0.833, 0.0561], ["Si", 0.5003, 0.3327, 0.0554], ["Si", 0.6663, 0.6664, 0.0555], ["Si", 0.833, 0.0003, 0.0554], ["Si", 0.6662, 0.166, 0.0555], ["Si", 0.8329, 0.4996, 0.0557], ["Si", 0.9994, 0.8336, 0.0558], ["Si", 0.0006, 0.3336, 0.0558], ["C", 0.1667, 0.5, 0.0696], ["C", 0.3333, 0.8333, 0.0696], ["C", 0.1667, 1.0, 0.0696], ["C", 0.3333, 0.3333, 0.0696], ["C", 0.5, 0.6667, 0.0696], ["C", 0.5, 0.1667, 0.0696], ["C", 0.6667, 0.5, 0.0696], ["C", 0.8333, 0.8333, 0.0696], ["C", 0.6667, 1.0, 0.0696], ["C", 0.8333, 0.3333, 0.0696], ["C", 0.0, 0.6667, 0.0696], ["C", 0.0, 0.1667, 0.0696], ["Si", 0.1667, 0.5, 0.1116], ["Si", 0.3333, 0.8333, 0.1116], ["Si", 0.1667, 1.0, 0.1116], ["Si", 0.3333, 0.3333, 0.1116], ["Si", 0.5, 0.6667, 0.1116], ["Si", 0.5, 0.1667, 0.1116], ["Si", 0.6667, 0.5, 0.1116], ["Si", 0.8333, 0.8333, 0.1116], ["Si", 0.6667, 1.0, 0.1116], ["Si", 0.8333, 0.3333, 0.1116], ["Si", 0.0, 0.6667, 0.1116], ["Si", 0.0, 0.1667, 0.1116], ["C", 0.1667, 0.6667, 0.1256], ["C", 0.3333, 0.0, 0.1256], ["C", 0.1667, 0.1667, 0.1256], ["C", 0.3333, 0.5, 0.1256], ["C", 0.5, 0.8333, 0.1256], ["C", 0.5, 0.3333, 0.1256], ["C", 0.6667, 0.6667, 0.1256], ["C", 0.8333, 0.0, 0.1256], ["C", 0.6667, 0.1667, 0.1256], ["C", 0.8333, 0.5, 0.1256], ["C", 0.0, 0.8333, 0.1256], ["C", 0.0, 0.3333, 0.1256], ["Si", 0.1667, 0.6667, 0.1674], ["Si", 0.3333, 0.0, 0.1674], ["Si", 0.1667, 0.1667, 0.1674], ["Si", 0.3333, 0.5, 0.1674], ["Si", 0.5, 0.8333, 0.1674], ["Si", 0.5, 0.3333, 0.1674], ["Si", 0.6667, 0.6667, 0.1674], ["Si", 0.8333, 0.0, 0.1674], ["Si", 0.6667, 0.1667, 0.1674], ["Si", 0.8333, 0.5, 0.1674], ["Si", 0.0, 0.8333, 0.1674], ["Si", 0.0, 0.3333, 0.1674], ["C", 1.0, 0.5, 0.1813], ["C", 0.1667, 0.8333, 0.1813], ["C", 0.0, 0.0, 0.1813], ["C", 0.1667, 0.3333, 0.1813], ["C", 0.3333, 0.6667, 0.1813], ["C", 0.3333, 0.1667, 0.1813], ["C", 0.5, 0.5, 0.1813], ["C", 0.6667, 0.8333, 0.1813], ["C", 0.5, 1.0, 0.1813], ["C", 0.6667, 0.3333, 0.1813], ["C", 0.8333, 0.6667, 0.1813], ["C", 0.8333, 0.1667, 0.1813], ["Si", 1.0, 0.5, 0.2232], ["Si", 0.1667, 0.8333, 0.2232], ["Si", 0.0, 0.0, 0.2232], ["Si", 0.1667, 0.3333, 0.2232], ["Si", 0.3333, 0.6667, 0.2232], ["Si", 0.3333, 0.1667, 0.2232], ["Si", 0.5, 0.5, 0.2232], ["Si", 0.6667, 0.8333, 0.2232], ["Si", 0.5, 1.0, 0.2232], ["Si", 0.6667, 0.3333, 0.2232], ["Si", 0.8333, 0.6667, 0.2232], ["Si", 0.8333, 0.1667, 0.2232], ["C", 0.1667, 0.6667, 0.2372], ["C", 0.3333, 0.0, 0.2372], ["C", 0.1667, 0.1667, 0.2372], ["C", 0.3333, 0.5, 0.2372], ["C", 0.5, 0.8333, 0.2372], ["C", 0.5, 0.3333, 0.2372], ["C", 0.6667, 0.6667, 0.2372], ["C", 0.8333, 0.0, 0.2372], ["C", 0.6667, 0.1667, 0.2372], ["C", 0.8333, 0.5, 0.2372], ["C", 0.0, 0.8333, 0.2372], ["C", 0.0, 0.3333, 0.2372], ["H", 0.1667, 0.6667, 0.2609], ["H", 0.3333, 0.0, 0.2609], ["H", 0.1667, 0.1667, 0.2609], ["H", 0.3333, 0.5, 0.2609], ["H", 0.5, 0.8333, 0.2609], ["H", 0.5, 0.3333, 0.2609], ["H", 0.6667, 0.6667, 0.2609], ["H", 0.8333, 0.0, 0.2609], ["H", 0.6667, 0.1667, 0.2609], ["H", 0.8333, 0.5, 0.2609], ["H", 0.0, 0.8333, 0.2609], ["H", 0.0, 0.3333, 0.2609], ["Si", 0.8461, 0.517, 0.6619], ["N", 0.667, 0.3762, 0.762], ["Si", 0.3785, 0.8362, 0.8349], ["N", 0.6757, 0.8872, 0.6443], ["N", 0.0261, 0.0124, 0.7963], ["N", 0.281, 0.8443, 0.8053], ["Al", 0.1118, 0.7323, 0.7843], ["Al", 0.1338, 0.5452, 0.8384], ["N", 0.9289, 0.6824, 0.8019], ["Al", 0.1931, 0.8733, 0.7167], ["N", 0.5348, 0.0332, 0.767], ["N", 0.3476, 0.3111, 0.9021], ["N", 0.5035, 0.7872, 0.822], ["N", 0.2063, 0.2098, 0.694], ["Si", 0.1889, 0.5153, 0.9466], ["Si", 0.3408, 0.633, 0.8875], ["N", 0.0194, 0.5165, 0.6482], ["N", 0.3737, 0.5171, 0.7037], ["N", 0.5375, 0.3181, 0.8471], ["N", 0.3826, 0.1478, 0.798], ["Al", 0.8429, 0.8118, 0.7875], ["N", 0.9815, 0.8546, 0.8517], ["Si", 0.7137, 0.3464, 0.8442], ["Al", 0.4654, 0.3415, 0.7796], ["Si", 0.5006, 0.1218, 0.9424], ["Si", 0.0175, 0.3447, 0.6628], ["Al", 0.1645, 0.9952, 0.9457], ["N", 0.4341, 0.5054, 0.7987], ["N", 0.6714, 0.492, 0.905], ["N", 0.9763, 0.978, 0.6427], ["N", 0.1847, 0.6968, 0.7006], ["N", 0.0237, 0.8774, 0.6973], ["N", 0.1407, 0.006, 0.9067], ["Si", 0.8378, 0.522, 0.8948], ["N", 0.3282, 0.2592, 0.7497], ["N", 0.4455, 0.0141, 0.8487], ["Al", 0.6792, 0.3685, 0.7186], ["N", 0.7133, 0.3621, 0.6458], ["N", 0.4394, 0.7299, 0.7591], ["Si", 0.3305, 0.5698, 0.7796], ["Al", 0.9827, 0.8444, 0.8921], ["N", 0.6482, 0.8276, 0.9617], ["Al", 0.8547, 0.1844, 0.7199], ["N", 0.8995, 0.2574, 0.762], ["N", 0.0085, 0.5115, 0.9604], ["N", 0.4656, 0.7503, 0.9123], ["Al", 0.7066, 0.91, 0.8315], ["N", 0.2737, 0.693, 0.8594], ["Al", 0.3726, 0.2116, 0.7133], ["N", 0.9892, 0.198, 0.9053], ["Si", 0.0059, 0.8478, 0.6594], ["Al", 0.369, 0.6732, 0.7196], ["N", 0.3312, 0.7017, 0.645], ["Al", 0.6599, 0.4938, 0.9447], ["N", 0.8151, 0.8577, 0.9044], ["Al", 0.8507, 0.0364, 0.8858], ["N", 0.4905, 0.9747, 0.9615], ["Si", 0.4863, 0.8095, 0.9476], ["N", 0.4987, 0.4798, 0.9611], ["Al", 0.3458, 0.332, 0.9425], ["N", 0.3176, 0.1618, 0.6446], ["Si", 0.0431, 0.023, 0.8343], ["N", 0.8346, 0.5299, 0.8558], ["Al", 0.9026, 0.0763, 0.7695], ["Si", 0.0369, 0.0549, 0.7058], ["N", 0.907, 0.0795, 0.844], ["N", 0.712, 0.9851, 0.7384], ["N", 0.0022, 0.5604, 0.7556], ["N", 0.8197, 0.7165, 0.7521], ["Al", 0.8308, 0.564, 0.7691], ["N", 0.678, 0.6911, 0.6939], ["Si", 0.1843, 0.686, 0.6625], ["Al", 0.5013, 0.8507, 0.6607], ["Si", 0.3445, 0.0319, 0.6617], ["N", 0.7155, 0.7165, 0.8272], ["N", 0.977, 0.6819, 0.9091], ["Si", 0.2309, 0.1542, 0.8871], ["Si", 0.3944, 0.1454, 0.8365], ["N", 0.225, 0.1314, 0.8494], ["Al", 0.0182, 0.5292, 0.7153], ["N", 0.0268, 0.3783, 0.8569], ["N", 0.8775, 0.6778, 0.6456], ["Si", 0.0506, 0.4362, 0.7697], ["N", 0.2049, 0.464, 0.7514], ["Al", 0.6764, 0.1931, 0.6646], ["N", 0.3277, 0.6639, 0.9635], ["Al", 0.6208, 0.7746, 0.89], ["Si", 0.2889, 0.3014, 0.6609], ["Si", 0.8637, 0.688, 0.8363], ["N", 0.0024, 0.3557, 0.6993], ["N", 0.5325, 0.3741, 0.6999], ["N", 0.4818, 0.5929, 0.8676], ["Si", 0.8393, 0.338, 0.9457], ["N", 0.175, 0.8512, 0.6476], ["Si", 0.0204, 0.3653, 0.8946], ["Al", 0.8128, 0.8381, 0.9452], ["N", 0.8521, 0.5335, 0.6998], ["Al", 0.7168, 0.2391, 0.7775], ["N", 0.5051, 0.8496, 0.7002], ["N", 0.6735, 0.3224, 0.9592], ["N", 0.5224, 0.1064, 0.9076], ["Al", 0.5567, 0.0196, 0.7225], ["N", 0.8812, 0.392, 0.9097], ["N", 0.3479, 0.1544, 0.9585], ["N", 0.7959, 0.303, 0.8142], ["Al", 0.8331, 0.7011, 0.7133], ["N", 0.6558, 0.9492, 0.8722], ["N", 0.8523, 0.1858, 0.6461], ["Si", 0.524, 0.5256, 0.6884], ["N", 0.7438, 0.9329, 0.7905], ["N", 0.3537, 0.0336, 0.6994], ["N", 0.499, 0.0283, 0.6469], ["Al", 0.5137, 0.4282, 0.8798], ["Al", 0.9982, 0.1739, 0.9449], ["N", 0.4559, 0.4641, 0.6503], ["N", 0.6878, 0.199, 0.7055], ["N", 0.1411, 0.8244, 0.9614], ["Al", 0.1725, 0.0816, 0.767], ["Si", 0.5228, 0.6331, 0.8277], ["N", 0.8517, 0.1982, 0.9609], ["Si", 0.9981, 0.6766, 0.9461], ["N", 0.1531, 0.3282, 0.6448], ["N", 0.2102, 0.9189, 0.7567], ["N", 0.163, 0.541, 0.7993], ["Si", 0.5805, 0.0658, 0.8766], ["N", 0.7347, 0.2184, 0.8645], ["Si", 0.8437, 0.0157, 0.6562], ["N", 0.9939, 0.004, 0.9605], ["N", 0.1891, 0.5065, 0.9086], ["Al", 0.6855, 0.8567, 0.7084], ["Si", 0.3619, 0.9889, 0.7818], ["N", 0.8722, 0.0341, 0.6928], ["N", 0.832, 0.6648, 0.9607], ["Si", 0.8734, 0.2352, 0.8415], ["Al", 0.2473, 0.3562, 0.7266], ["N", 0.1751, 0.346, 0.9596], ["Si", 0.5934, 0.8962, 0.7692], ["N", 0.0361, 0.0919, 0.7412]]}, "structure_after_r2scan": {"lattice_angstrom": [[9.228, 5.328, 0.0], [-9.228, 5.328, 0.0], [0.0, 0.0, 45.113]], "sites_fractional": [["Si", 0.0032, 0.5058, 0.6068], ["Si", 0.1696, 0.8384, 0.6062], ["Si", 0.0002, 0.0009, 0.6052], ["Si", 0.1656, 0.3362, 0.607], ["Si", 0.3335, 0.6712, 0.6077], ["Si", 0.3336, 0.1699, 0.6069], ["Si", 0.4937, 0.4955, 0.6126], ["Si", 0.6677, 0.8413, 0.6078], ["Si", 0.5016, 0.0072, 0.6074], ["Si", 0.6733, 0.3412, 0.6084], ["Si", 0.8382, 0.6706, 0.6078], ["Si", 0.8363, 0.1728, 0.6064], ["C", 0.1672, 0.6705, 0.5932], ["C", 0.3347, 0.0034, 0.5932], ["C", 0.1673, 0.1702, 0.5929], ["C", 0.3342, 0.5032, 0.5945], ["C", 0.4999, 0.8376, 0.5935], ["C", 0.5028, 0.3367, 0.5947], ["C", 0.6659, 0.668, 0.5971], ["C", 0.8354, 0.0053, 0.5924], ["C", 0.6686, 0.1712, 0.5939], ["C", 0.8366, 0.5051, 0.5931], ["C", 0.0028, 0.8358, 0.5925], ["C", 0.001, 0.3389, 0.5932], ["Si", 0.1664, 0.6671, 0.5514], ["Si", 0.3336, 0.0004, 0.5514], ["Si", 0.167, 0.1676, 0.5514], ["Si", 0.3342, 0.5006, 0.5524], ["Si", 0.4999, 0.8339, 0.5518], ["Si", 0.5007, 0.3345, 0.5525], ["Si", 0.6655, 0.6657, 0.5531], ["Si", 0.8335, 0.001, 0.5512], ["Si", 0.6666, 0.1672, 0.5517], ["Si", 0.8337, 0.5008, 0.5515], ["Si", 0.0005, 0.8333, 0.5511], ["Si", 0.0002, 0.3344, 0.5513], ["C", 0.1667, 0.5, 0.5378], ["C", 0.3333, 0.8333, 0.5378], ["C", 0.1667, 1.0, 0.5378], ["C", 0.3333, 0.3333, 0.5378], ["C", 0.5, 0.6667, 0.5378], ["C", 0.5, 0.1667, 0.5378], ["C", 0.6667, 0.5, 0.5378], ["C", 0.8333, 0.8333, 0.5378], ["C", 0.6667, 1.0, 0.5378], ["C", 0.8333, 0.3333, 0.5378], ["C", 0.0, 0.6667, 0.5378], ["C", 0.0, 0.1667, 0.5378], ["Si", 0.1667, 0.5, 0.4958], ["Si", 0.3333, 0.8333, 0.4958], ["Si", 0.1667, 1.0, 0.4958], ["Si", 0.3333, 0.3333, 0.4958], ["Si", 0.5, 0.6667, 0.4958], ["Si", 0.5, 0.1667, 0.4958], ["Si", 0.6667, 0.5, 0.4958], ["Si", 0.8333, 0.8333, 0.4958], ["Si", 0.6667, 1.0, 0.4958], ["Si", 0.8333, 0.3333, 0.4958], ["Si", 0.0, 0.6667, 0.4958], ["Si", 0.0, 0.1667, 0.4958], ["C", 0.1667, 0.6667, 0.4819], ["C", 0.3333, 0.0, 0.4819], ["C", 0.1667, 0.1667, 0.4819], ["C", 0.3333, 0.5, 0.4819], ["C", 0.5, 0.8333, 0.4819], ["C", 0.5, 0.3333, 0.4819], ["C", 0.6667, 0.6667, 0.4819], ["C", 0.8333, 0.0, 0.4819], ["C", 0.6667, 0.1667, 0.4819], ["C", 0.8333, 0.5, 0.4819], ["C", 0.0, 0.8333, 0.4819], ["C", 0.0, 0.3333, 0.4819], ["Si", 0.1667, 0.6667, 0.44], ["Si", 0.3333, 0.0, 0.44], ["Si", 0.1667, 0.1667, 0.44], ["Si", 0.3333, 0.5, 0.44], ["Si", 0.5, 0.8333, 0.44], ["Si", 0.5, 0.3333, 0.44], ["Si", 0.6667, 0.6667, 0.44], ["Si", 0.8333, 0.0, 0.44], ["Si", 0.6667, 0.1667, 0.44], ["Si", 0.8333, 0.5, 0.44], ["Si", 0.0, 0.8333, 0.44], ["Si", 0.0, 0.3333, 0.44], ["C", 1.0, 0.5, 0.4262], ["C", 0.1667, 0.8333, 0.4262], ["C", 0.0, 0.0, 0.4262], ["C", 0.1667, 0.3333, 0.4262], ["C", 0.3333, 0.6667, 0.4262], ["C", 0.3333, 0.1667, 0.4262], ["C", 0.5, 0.5, 0.4262], ["C", 0.6667, 0.8333, 0.4262], ["C", 0.5, 1.0, 0.4262], ["C", 0.6667, 0.3333, 0.4262], ["C", 0.8333, 0.6667, 0.4262], ["C", 0.8333, 0.1667, 0.4262], ["Si", 1.0, 0.5, 0.3842], ["Si", 0.1667, 0.8333, 0.3842], ["Si", 0.0, 0.0, 0.3842], ["Si", 0.1667, 0.3333, 0.3842], ["Si", 0.3333, 0.6667, 0.3842], ["Si", 0.3333, 0.1667, 0.3842], ["Si", 0.5, 0.5, 0.3842], ["Si", 0.6667, 0.8333, 0.3842], ["Si", 0.5, 1.0, 0.3842], ["Si", 0.6667, 0.3333, 0.3842], ["Si", 0.8333, 0.6667, 0.3842], ["Si", 0.8333, 0.1667, 0.3842], ["C", 0.1667, 0.6667, 0.3702], ["C", 0.3333, 0.0, 0.3702], ["C", 0.1667, 0.1667, 0.3702], ["C", 0.3333, 0.5, 0.3702], ["C", 0.5, 0.8333, 0.3702], ["C", 0.5, 0.3333, 0.3702], ["C", 0.6667, 0.6667, 0.3702], ["C", 0.8333, 0.0, 0.3702], ["C", 0.6667, 0.1667, 0.3702], ["C", 0.8333, 0.5, 0.3702], ["C", 0.0, 0.8333, 0.3702], ["C", 0.0, 0.3333, 0.3702], ["H", 0.1667, 0.6667, 0.3465], ["H", 0.3333, 0.0, 0.3465], ["H", 0.1667, 0.1667, 0.3465], ["H", 0.3333, 0.5, 0.3465], ["H", 0.5, 0.8333, 0.3465], ["H", 0.5, 0.3333, 0.3465], ["H", 0.6667, 0.6667, 0.3465], ["H", 0.8333, 0.0, 0.3465], ["H", 0.6667, 0.1667, 0.3465], ["H", 0.8333, 0.5, 0.3465], ["H", 0.0, 0.8333, 0.3465], ["H", 0.0, 0.3333, 0.3465], ["Si", 0.0016, 0.4997, 0.0012], ["Si", 0.1616, 0.8279, 0.9996], ["Si", 0.9956, 0.9969, 0.9997], ["Si", 0.1686, 0.3326, 0.9999], ["Si", 0.3297, 0.6615, 0.0017], ["Si", 0.3379, 0.1607, 0.9988], ["Si", 0.498, 0.4944, 0.9984], ["Si", 0.6608, 0.829, 0.9997], ["Si", 0.496, 0.9891, 0.9999], ["Si", 0.665, 0.3256, 0.9996], ["Si", 0.83, 0.6637, 0.0004], ["Si", 0.8317, 0.1669, 0.9994], ["C", 0.1646, 0.6648, 0.0148], ["C", 0.3309, 0.994, 0.0135], ["C", 0.1684, 0.1639, 0.0122], ["C", 0.3331, 0.4961, 0.0142], ["C", 0.4965, 0.8273, 0.0149], ["C", 0.5002, 0.3285, 0.0135], ["C", 0.6639, 0.6629, 0.0136], ["C", 0.8304, 0.9986, 0.0134], ["C", 0.6632, 0.1605, 0.0137], ["C", 0.8317, 0.4959, 0.0134], ["C", 0.9967, 0.831, 0.0142], ["C", 0.0012, 0.3323, 0.0141], ["Si", 0.1662, 0.6666, 0.0562], ["Si", 0.3328, 0.999, 0.0555], ["Si", 0.1674, 0.1664, 0.0552], ["Si", 0.3336, 0.4991, 0.0558], ["Si", 0.4995, 0.8324, 0.0562], ["Si", 0.5, 0.3322, 0.0554], ["Si", 0.666, 0.6659, 0.0554], ["Si", 0.8326, 0.9998, 0.0554], ["Si", 0.6658, 0.1654, 0.0556], ["Si", 0.8328, 0.4991, 0.0557], ["Si", 0.9991, 0.8331, 0.0558], ["Si", 0.0006, 0.3334, 0.0558], ["C", 0.1667, 0.5, 0.0696], ["C", 0.3333, 0.8333, 0.0696], ["C", 0.1667, 1.0, 0.0696], ["C", 0.3333, 0.3333, 0.0696], ["C", 0.5, 0.6667, 0.0696], ["C", 0.5, 0.1667, 0.0696], ["C", 0.6667, 0.5, 0.0696], ["C", 0.8333, 0.8333, 0.0696], ["C", 0.6667, 1.0, 0.0696], ["C", 0.8333, 0.3333, 0.0696], ["C", 0.0, 0.6667, 0.0696], ["C", 0.0, 0.1667, 0.0696], ["Si", 0.1667, 0.5, 0.1116], ["Si", 0.3333, 0.8333, 0.1116], ["Si", 0.1667, 1.0, 0.1116], ["Si", 0.3333, 0.3333, 0.1116], ["Si", 0.5, 0.6667, 0.1116], ["Si", 0.5, 0.1667, 0.1116], ["Si", 0.6667, 0.5, 0.1116], ["Si", 0.8333, 0.8333, 0.1116], ["Si", 0.6667, 1.0, 0.1116], ["Si", 0.8333, 0.3333, 0.1116], ["Si", 0.0, 0.6667, 0.1116], ["Si", 0.0, 0.1667, 0.1116], ["C", 0.1667, 0.6667, 0.1256], ["C", 0.3333, 0.0, 0.1256], ["C", 0.1667, 0.1667, 0.1256], ["C", 0.3333, 0.5, 0.1256], ["C", 0.5, 0.8333, 0.1256], ["C", 0.5, 0.3333, 0.1256], ["C", 0.6667, 0.6667, 0.1256], ["C", 0.8333, 0.0, 0.1256], ["C", 0.6667, 0.1667, 0.1256], ["C", 0.8333, 0.5, 0.1256], ["C", 0.0, 0.8333, 0.1256], ["C", 0.0, 0.3333, 0.1256], ["Si", 0.1667, 0.6667, 0.1674], ["Si", 0.3333, 0.0, 0.1674], ["Si", 0.1667, 0.1667, 0.1674], ["Si", 0.3333, 0.5, 0.1674], ["Si", 0.5, 0.8333, 0.1674], ["Si", 0.5, 0.3333, 0.1674], ["Si", 0.6667, 0.6667, 0.1674], ["Si", 0.8333, 0.0, 0.1674], ["Si", 0.6667, 0.1667, 0.1674], ["Si", 0.8333, 0.5, 0.1674], ["Si", 0.0, 0.8333, 0.1674], ["Si", 0.0, 0.3333, 0.1674], ["C", 1.0, 0.5, 0.1813], ["C", 0.1667, 0.8333, 0.1813], ["C", 0.0, 0.0, 0.1813], ["C", 0.1667, 0.3333, 0.1813], ["C", 0.3333, 0.6667, 0.1813], ["C", 0.3333, 0.1667, 0.1813], ["C", 0.5, 0.5, 0.1813], ["C", 0.6667, 0.8333, 0.1813], ["C", 0.5, 1.0, 0.1813], ["C", 0.6667, 0.3333, 0.1813], ["C", 0.8333, 0.6667, 0.1813], ["C", 0.8333, 0.1667, 0.1813], ["Si", 1.0, 0.5, 0.2232], ["Si", 0.1667, 0.8333, 0.2232], ["Si", 0.0, 0.0, 0.2232], ["Si", 0.1667, 0.3333, 0.2232], ["Si", 0.3333, 0.6667, 0.2232], ["Si", 0.3333, 0.1667, 0.2232], ["Si", 0.5, 0.5, 0.2232], ["Si", 0.6667, 0.8333, 0.2232], ["Si", 0.5, 1.0, 0.2232], ["Si", 0.6667, 0.3333, 0.2232], ["Si", 0.8333, 0.6667, 0.2232], ["Si", 0.8333, 0.1667, 0.2232], ["C", 0.1667, 0.6667, 0.2372], ["C", 0.3333, 0.0, 0.2372], ["C", 0.1667, 0.1667, 0.2372], ["C", 0.3333, 0.5, 0.2372], ["C", 0.5, 0.8333, 0.2372], ["C", 0.5, 0.3333, 0.2372], ["C", 0.6667, 0.6667, 0.2372], ["C", 0.8333, 0.0, 0.2372], ["C", 0.6667, 0.1667, 0.2372], ["C", 0.8333, 0.5, 0.2372], ["C", 0.0, 0.8333, 0.2372], ["C", 0.0, 0.3333, 0.2372], ["H", 0.1667, 0.6667, 0.2609], ["H", 0.3333, 0.0, 0.2609], ["H", 0.1667, 0.1667, 0.2609], ["H", 0.3333, 0.5, 0.2609], ["H", 0.5, 0.8333, 0.2609], ["H", 0.5, 0.3333, 0.2609], ["H", 0.6667, 0.6667, 0.2609], ["H", 0.8333, 0.0, 0.2609], ["H", 0.6667, 0.1667, 0.2609], ["H", 0.8333, 0.5, 0.2609], ["H", 0.0, 0.8333, 0.2609], ["H", 0.0, 0.3333, 0.2609], ["Si", 0.8443, 0.5106, 0.662], ["N", 0.664, 0.3655, 0.762], ["Si", 0.3746, 0.8228, 0.8342], ["N", 0.6721, 0.8834, 0.6446], ["N", 0.0235, 0.0016, 0.7963], ["N", 0.2761, 0.8285, 0.8045], ["Al", 0.1058, 0.731, 0.783], ["Al", 0.1364, 0.5295, 0.8381], ["N", 0.9254, 0.6717, 0.802], ["Al", 0.1892, 0.8647, 0.7164], ["N", 0.5317, 0.0206, 0.7671], ["N", 0.3454, 0.3008, 0.9022], ["N", 0.501, 0.7754, 0.8217], ["N", 0.2013, 0.2001, 0.6941], ["Si", 0.1873, 0.5099, 0.9464], ["Si", 0.3384, 0.6226, 0.8873], ["N", 0.0175, 0.5113, 0.6482], ["N", 0.367, 0.4999, 0.7022], ["N", 0.534, 0.3049, 0.8475], ["N", 0.379, 0.1353, 0.7979], ["Al", 0.8406, 0.8012, 0.7878], ["N", 0.9798, 0.8441, 0.8516], ["Si", 0.7104, 0.3351, 0.8445], ["Al", 0.4628, 0.3298, 0.7794], ["Si", 0.4954, 0.1124, 0.9419], ["Si", 0.0145, 0.3388, 0.6628], ["Al", 0.1605, 0.9893, 0.9458], ["N", 0.4347, 0.4921, 0.7985], ["N", 0.6675, 0.4843, 0.9053], ["N", 0.9716, 0.9704, 0.6428], ["N", 0.1779, 0.6893, 0.7003], ["N", 0.0192, 0.8693, 0.6975], ["N", 0.1371, 0.9974, 0.9068], ["Si", 0.8334, 0.5132, 0.8948], ["N", 0.3255, 0.2477, 0.7496], ["N", 0.4418, 0.0013, 0.8481], ["Al", 0.6749, 0.3578, 0.7187], ["N", 0.713, 0.3557, 0.6458], ["N", 0.4402, 0.7155, 0.7592], ["Si", 0.3296, 0.555, 0.7795], ["Al", 0.9798, 0.8358, 0.8919], ["N", 0.6465, 0.8231, 0.9618], ["Al", 0.8518, 0.1744, 0.7201], ["N", 0.8989, 0.248, 0.762], ["N", 0.0066, 0.5073, 0.9607], ["N", 0.4631, 0.7398, 0.9123], ["Al", 0.7044, 0.8988, 0.8315], ["N", 0.2703, 0.6813, 0.8592], ["Al", 0.3692, 0.2019, 0.7131], ["N", 0.9815, 0.1886, 0.9058], ["Si", 0.003, 0.8419, 0.6596], ["Al", 0.3644, 0.6541, 0.7204], ["N", 0.3284, 0.6978, 0.6451], ["Al", 0.657, 0.4875, 0.9448], ["N", 0.8117, 0.8485, 0.9042], ["Al", 0.8472, 0.0275, 0.8857], ["N", 0.4886, 0.9692, 0.9617], ["Si", 0.4843, 0.8035, 0.9473], ["N", 0.4958, 0.4744, 0.9611], ["Al", 0.3436, 0.3255, 0.9424], ["N", 0.3161, 0.1583, 0.645], ["Si", 0.0401, 0.0124, 0.8342], ["N", 0.8281, 0.5193, 0.8561], ["Al", 0.8989, 0.0653, 0.7695], ["Si", 0.0332, 0.0466, 0.7059], ["N", 0.9046, 0.0702, 0.8441], ["N", 0.7096, 0.9738, 0.7386], ["N", 0.0025, 0.5524, 0.7562], ["N", 0.8184, 0.7063, 0.7523], ["Al", 0.8279, 0.5529, 0.7691], ["N", 0.6743, 0.6819, 0.6942], ["Si", 0.1808, 0.6804, 0.6625], ["Al", 0.4972, 0.8446, 0.6613], ["Si", 0.3409, 0.0267, 0.6617], ["N", 0.7125, 0.7063, 0.8276], ["N", 0.9726, 0.6736, 0.9093], ["Si", 0.2311, 0.1438, 0.887], ["Si", 0.3919, 0.1333, 0.8363], ["N", 0.223, 0.1199, 0.8494], ["Al", 0.015, 0.5215, 0.7155], ["N", 0.0225, 0.3675, 0.8572], ["N", 0.8772, 0.6718, 0.6458], ["Si", 0.0516, 0.4269, 0.7694], ["N", 0.2059, 0.4588, 0.7497], ["Al", 0.6733, 0.1861, 0.6649], ["N", 0.325, 0.659, 0.9635], ["Al", 0.6176, 0.764, 0.8897], ["Si", 0.2882, 0.3004, 0.6619], ["Si", 0.8604, 0.6773, 0.8363], ["N", 0.9957, 0.3476, 0.6992], ["N", 0.5295, 0.3629, 0.6992], ["N", 0.4781, 0.5825, 0.8677], ["Si", 0.8363, 0.3325, 0.9459], ["N", 0.1727, 0.847, 0.6476], ["Si", 0.0154, 0.3563, 0.8947], ["Al", 0.8099, 0.8314, 0.9449], ["N", 0.848, 0.5246, 0.7], ["Al", 0.7168, 0.2302, 0.7775], ["N", 0.4989, 0.8372, 0.7007], ["N", 0.6715, 0.3178, 0.9596], ["N", 0.5147, 0.0939, 0.9071], ["Al", 0.5548, 0.0077, 0.7232], ["N", 0.8773, 0.3846, 0.9101], ["N", 0.3453, 0.1483, 0.9586], ["N", 0.794, 0.2932, 0.8144], ["Al", 0.8288, 0.6914, 0.7135], ["N", 0.6526, 0.9377, 0.872], ["N", 0.8506, 0.1802, 0.6463], ["Si", 0.5225, 0.5159, 0.6881], ["N", 0.7424, 0.9225, 0.7907], ["N", 0.3482, 0.0248, 0.6992], ["N", 0.4957, 0.023, 0.6472], ["Al", 0.511, 0.4181, 0.8796], ["Al", 0.9942, 0.1679, 0.9451], ["N", 0.4567, 0.4597, 0.6498], ["N", 0.6832, 0.188, 0.7058], ["N", 0.1378, 0.8192, 0.9616], ["Al", 0.1702, 0.0721, 0.7671], ["Si", 0.5205, 0.6219, 0.8275], ["N", 0.8501, 0.1947, 0.9615], ["Si", 0.9957, 0.6708, 0.9462], ["N", 0.1517, 0.325, 0.6452], ["N", 0.2057, 0.9089, 0.7567], ["N", 0.164, 0.5136, 0.7997], ["Si", 0.5765, 0.0541, 0.8761], ["N", 0.7318, 0.2074, 0.8649], ["Si", 0.8408, 0.0097, 0.6565], ["N", 0.991, 0.9987, 0.9607], ["N", 0.1856, 0.4976, 0.9087], ["Al", 0.68, 0.8464, 0.7084], ["Si", 0.359, 0.9769, 0.7817], ["N", 0.8685, 0.0261, 0.693], ["N", 0.8299, 0.6592, 0.961], ["Si", 0.8702, 0.2252, 0.8417], ["Al", 0.2413, 0.3412, 0.7264], ["N", 0.1724, 0.3412, 0.9599], ["Si", 0.5912, 0.8829, 0.7694], ["N", 0.034, 0.0851, 0.7413]]}, "definitions": "The barrier for holes is the channel's valence edge less the insulator's, and that for electrons is the insulator's conduction edge less the channel's. By our own rule, the glass's valence edge passes over one filled level for every 20 anions, which in oxides usually puts it 0.2 to 0.7 eV under the highest, and with nitrogen can put it further. Its conduction edge passes over up to as many empty levels that are spread over fewer than ten atoms.", "run_times": ["r²SCAN and HSE06 on the channel's crystal (8 atoms): 8 s on 16 vCPUs (Intel Xeon).", "melt, quench and vibrations of the glass with PET-MAD, 6 runs (130 atoms): 1,259 to 3,785 s each on 4 vCPUs (AMD EPYC, Intel Xeon).", "r²SCAN relaxation of the glass in the DFT code, 5 runs (130 atoms): 117 to 394 s each on 16 vCPUs (AMD EPYC, Intel Xeon).", "levels of the glass in the DFT code, once with HSE06 and twice with dielectric-dependent PBE0, 5 runs (130 atoms): 137 to 277 s each on 16 vCPUs (AMD EPYC, Intel Xeon).", "r²SCAN relaxation of the glass in the DFT code, with no result: 255 s on 16 vCPUs (Intel Xeon).", "melt and quench of the insulator on the channel with PET-MAD, 10 runs (306 atoms): 851 to 1,942 s each on 16 vCPUs (AMD EPYC, Intel Xeon).", "r²SCAN relaxation of the stack in the DFT code, 10 runs (402 atoms): 151 to 547 s each on 16 vCPUs (AMD EPYC, Intel Xeon)."]}